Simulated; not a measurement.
{"formula": "ZrI3", "space_group": "Pmmn", "property": "relaxed structure and ground state", "method": {"name": "r²SCAN+D3", "program": "dft", "in_general": "The crystal is relaxed with density functional theory in a plane-wave PAW code, using r²SCAN+D3, with spin. That is r²SCAN, a meta-GGA functional, with the D3(BJ) correction for dispersion forces. DFT starts from a learned potential's guess (PET-MAD or PET-OMat) where that lies near the starting structure, and from the starting structure too where the guess goes far. A few collinear magnetic orders are tried wherever a moment survives, and the relaxation keeps the starting symmetry unless such an order lowers it. All this is at 0 K, for perfectly ordered crystals, without zero-point energy, spin–orbit coupling or a Hubbard U. D3 adds an attraction between pairs of atoms, whose strength goes by their elements and their numbers of neighbours. It is used with Becke–Johnson damping and without its three-body term. D4 has one, but its pair terms differ too, since they depend on charges and have other fitted numbers. In the binding between layers, chains or molecules, that difference outweighed the triples in about half of 38 crystals that we compared. For some elements the pairs' strength can change abruptly with the number of neighbours, which put steps of up to 75 meV per atom in the energies of their measured crystals as we scaled the cells. Such steps turned up with Cr, Mn, Fe, Co, Ni, Ge, Mo, Tc, Ru, Pd, In, Sn, W, Re, Tl and Pb, though seldom with some of them.", "caveats": ["Spin–orbit coupling, which is left out, may narrow or close this gap. In our tests on 207 iodides, pooled over methods from PBE and r²SCAN to hybrids and G₀W₀, it took 0.2 eV off the gap in the median, and up to 0.5.", "An early structure has it in P6₃/mcm. This is the later one, in Pmmn, with Zr in pairs."]}, "structure": {"origin_choice": 2, "cell": {"a": 6.639, "b": 12.729, "c": 7.355}, "sites": [["Zr", "4f", 0.0176, 0.25, 0.2467], ["I", "2a", 0.25, 0.25, 0.9162], ["I", "2b", 0.25, 0.75, 0.4327], ["I", "4e", 0.25, 0.0846, 0.4125], ["I", "4e", 0.25, 0.5896, 0.913]], "relaxed_in": "r²SCAN+D3", "starting_structure": "a calculated one from the Materials Project", "before_relaxation": {"space_group": "Pmmn", "origin_choice": 2, "cell": {"a": 6.68, "b": 13.194, "c": 7.6}, "sites": [["Zr", "4f", 0.0178, 0.25, 0.2469], ["I", "2a", 0.25, 0.25, 0.9266], ["I", "2b", 0.25, 0.75, 0.4424], ["I", "4e", 0.25, 0.0904, 0.4076], ["I", "4e", 0.25, 0.595, 0.9081]]}}, "values": {"volume_Å3_per_atom": 38.85, "density_g_per_cm3": 5.04, "formation_energy_eV_per_atom": -1.113, "band_gap_eV": 0.31, "least_direct_gap_eV": 0.45, "magnetic_order": "none"}, "notes_on_the_results": {"notes": ["Relaxed ZrI₃: space group Pmmn, 16 atoms in the primitive cell, 38.85 Å³ per atom, 5.04 g/cm³", "Neighbours: Zr has 6 I (3 at 2.88 and 3 at 2.95 Å) and 2 Zr at 3.09 and 3.55 Å [ZrI₆ octahedron, angles 87 to 94°]. I1 has 2 Zr at 2.88 Å (65° apart). I2 has 2 Zr at 2.95 Å (74° apart). I3 has 2 Zr at 2.88 Å (65° apart). I4 has 2 Zr at 2.95 Å (74° apart).", "The strongest bonds, judged by their lengths, form chains, and the shortest contact between those is I–I at 4.16 Å.", "Formation energy: −1.113 eV per atom, from ω-Zr (space group P6/mmm; r²SCAN+D3 puts this form 16 meV per atom lower than hcp Zr) and solid I₂ (space group Cmce).", "Magnetism: no moments. No lower state came from starting with parallel or opposed spins.", "Band gap (r²SCAN+D3): 0.31 eV, indirect, from the zone-boundary point k = (0.5, 0.5, 0.5) to the zone-boundary point k = (0, 0.5, 0.5). The least direct gap is 0.45 eV, at the zone-boundary point k = (0.5, 0.5, 0.5). Spin–orbit coupling, which is left out, may narrow or close this gap. In our tests on 207 iodides, pooled over methods from PBE and r²SCAN to hybrids and G₀W₀, it took 0.2 eV off the gap in the median, and up to 0.5. Here k is in the reciprocal axes of the conventional cell."]}, "run_times": {"this_calculation": ["The learned potential PET-MAD, first guess at the structure, which DFT may not use (16 atoms): 13 s on 4 vCPUs (AMD EPYC).", "r²SCAN+D3 single point, 5 runs (16 atoms): from 10 s (24 k-points, light settings) to 42 s (18 k-points, spin-polarised) on 4 vCPUs (AMD EPYC), summing to 2.1 min.", "r²SCAN+D3 relaxation, 2 runs (16 atoms): 12 s (64 k-points, 3 steps) and 21 s (36 k-points, 6 steps) on 16 vCPUs (AMD EPYC).", "r²SCAN+D3 single point with band energies, 2 runs (16 atoms, 48 k-points): 13 s (bands at 30 k-points) and 26 s (bands at 72 k-points) on 16 vCPUs.", "r²SCAN+D3 single point with band energies (16 atoms, 48 k-points, bands at 10 k-points): 17 s on 4 vCPUs (AMD EPYC).", "s-dftd3, D3 dispersion energies at several volumes (16 atoms): 2 s on 4 vCPUs (AMD EPYC).", "Together these used 30 vCPU-minutes."]}}